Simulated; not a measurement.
{"material": "amorphous Ni₅₀W₃₈B₁₂", "nominal_atomic_percent": {"B": 12.0, "Ni": 50.0, "W": 38.0}, "how_its_cells_were_made": "The learned potential PET-MAD-S 1.6 cooled 6 melts of about 100 atoms (starting temperature 4400 to 4500 K) at 120 K/ps, with its pressure corrected to DFT's, to 45% of their starting temperature, and then to 300 K in a few ps. VASP, in r²SCAN at one k-point, without spin, then relaxed each glass's atoms and volume at 0 K. So fast a quench leaves more disorder than a real glass has, and the composition may really crystallise or unmix.", "cell": "Number 6 of 6. One cell's values scatter about the glass's.", "atoms_in_the_cell": {"B": 12, "Ni": 50, "W": 38}, "structure": {"method": "A learned potential's quench, relaxed in r²SCAN by VASP.", "cubic_cell_side_angstrom": 10.64, "positions_angstrom": {"B": [[1.73, 6.85, 9.48], [7.6, 7.17, 5.18], [2.32, 9.16, 5.93], [4.62, 9.04, 8.08], [6.47, 3.94, 6.86], [8.05, 0.67, 1.88], [8.65, 5.28, 10.2], [8.4, 4.78, 2.34], [3.97, 2.0, 7.44], [2.11, 2.16, 3.47], [9.1, 0.89, 6.32], [10.51, 3.57, 8.19]], "Ni": [[1.89, 8.45, 10.59], [8.75, 2.65, 2.09], [4.05, 10.54, 1.98], [0.1, 1.99, 3.03], [6.28, 8.09, 0.47], [1.9, 3.64, 7.75], [9.73, 6.86, 4.8], [10.23, 0.57, 4.76], [4.9, 1.05, 0.03], [5.19, 3.39, 0.28], [0.16, 9.81, 9.46], [9.36, 2.81, 5.0], [3.04, 2.56, 5.89], [0.19, 7.33, 7.93], [4.96, 8.48, 2.42], [2.25, 8.24, 2.34], [6.36, 6.11, 7.07], [8.86, 8.92, 8.27], [3.48, 9.24, 4.19], [0.65, 5.07, 9.36], [7.1, 0.43, 6.57], [7.47, 4.1, 0.79], [3.53, 4.82, 1.68], [9.97, 4.81, 1.03], [8.64, 7.07, 6.9], [4.08, 0.25, 8.64], [3.96, 1.23, 3.97], [7.42, 3.59, 3.82], [9.42, 10.12, 2.83], [9.27, 3.28, 9.85], [2.76, 5.18, 5.68], [9.84, 4.64, 3.61], [1.14, 3.46, 4.76], [5.87, 10.23, 4.25], [5.7, 4.38, 2.56], [1.44, 7.32, 5.88], [3.45, 2.5, 9.35], [0.23, 2.06, 6.64], [7.46, 6.1, 3.44], [0.28, 9.28, 1.26], [3.71, 7.1, 0.79], [0.32, 1.73, 8.98], [2.39, 6.15, 7.81], [6.35, 10.26, 1.35], [8.04, 6.52, 1.1], [1.32, 3.15, 0.02], [9.14, 5.21, 8.28], [2.14, 1.0, 7.71], [1.33, 3.83, 2.32], [5.78, 7.74, 4.54]], "W": [[0.18, 9.94, 6.92], [6.46, 9.93, 9.19], [1.89, 0.55, 5.19], [3.22, 4.89, 9.85], [3.99, 7.5, 6.37], [10.13, 1.07, 0.66], [4.34, 10.52, 6.26], [7.35, 1.68, 0.02], [4.36, 4.42, 7.43], [0.18, 5.08, 6.4], [6.49, 8.61, 6.87], [0.66, 8.91, 4.16], [8.77, 0.65, 8.69], [8.23, 4.93, 5.71], [2.11, 0.51, 10.43], [7.49, 8.55, 2.86], [4.79, 6.93, 8.94], [7.86, 1.08, 4.12], [9.93, 7.36, 2.39], [1.71, 0.19, 2.49], [10.07, 7.22, 10.21], [5.68, 2.31, 5.46], [4.19, 9.29, 10.49], [7.52, 7.09, 9.23], [6.71, 4.52, 9.04], [2.37, 8.86, 8.19], [1.46, 6.13, 1.03], [8.42, 2.86, 7.35], [5.97, 2.01, 8.35], [8.57, 9.42, 0.35], [5.94, 1.84, 2.43], [3.78, 6.63, 3.47], [5.57, 5.12, 4.98], [3.2, 2.27, 1.47], [5.64, 5.76, 0.61], [1.32, 5.9, 3.73], [8.71, 9.23, 5.31], [3.67, 3.75, 3.87]]}}, "density": {"method": "The volume that VASP's r²SCAN gave after the learned potential's quench.", "known_error": "Against 31 measured amorphous metals it was 3% high on average, and its root-mean-square error in a change was 9%.", "g_per_cm3": 13.9}, "resistivity": {"method": "Calculated by the Kubo–Greenwood formula, in r²SCAN without spin, by our plane-wave PAW DFT code, at 500 eV on a shifted 3×3×3 mesh. The formula's delta function is broadened to a half-width of 0.1 eV at 1/e of its height. The conductivity is averaged over the axes. The structure is VASP's relaxed one, with no thermal motion, so the temperature enters only by the Fermi function. Spin–orbit coupling, localisation beyond the cell, and a real sample's impurities, voids and surfaces are left out.", "known_error": "It narrowly missed our bar on 93 measured amorphous metals with under 40% of Mn, Fe and Co. It was about 10% low on average, and the root-mean-square error of the logarithm was 26% (32% among films), against 53% for one constant. By a split made afterwards, the 71 that are based on transition metals give 21% against 28%, with 83% of clearly different pairs in the right order, where our bar is 85%. All ten that measure over 300 µΩ cm came out at 0.4 to 0.7 of that. Only one of the 93 held nitrogen, and none was a boride or phosphide of an early transition metal.", "at_300_k_microohm_cm": 141.0, "at_other_broadenings_microohm_cm": {"0.05 eV": 148.0, "0.2 eV": 142.0, "0.4 eV": 140.0}, "notes_on_the_results": {"cautions": ["Among the checked alloys that were calculated at 100 to 200 µΩ cm, one constant did as well as this method (22%), so a small difference from another such alloy may not be real."]}}, "density_of_states": {"method": "Our sums over the same levels, in r²SCAN without spin, by our plane-wave PAW DFT code, each broadened by exp(−x²/s²) with s = 0.15 eV, and counting both spins.", "known_error": "It wasn't checked against measurements. A measured Sommerfeld coefficient is larger than the bare one, by the electrons' coupling to vibrations and spins.", "at_the_fermi_level_per_ev_and_atom": 0.75}, "run_times": ["r²SCAN ground state and Kubo–Greenwood sums in our DFT code (100 atoms): 213 s on 16 vCPUs (AMD EPYC)."]}